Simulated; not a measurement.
{"formula": "VMn3Ga2C2", "space_group": "P3m1", "property": "plasma frequency and Fermi velocity", "method": {"name": "r²SCAN", "program": "The DFT code and BoltzTraP2 26.3.1", "known_error": "In our tests on 28 metals, its plasma frequencies missed the measured ones by 13% in the median and were mostly too high, most of all in the magnets Fe and FeSn, at 1.7 and 2.6 times the measured."}, "notes": ["BoltzTraP2 interpolated the bands from 843 irreducible k-points. The sums over the Fermi surface are at 300 K, without spin–orbit coupling. The plasma frequency is Drude's, unscreened. All electrons are taken to have one mean free path λ, which isn't calculated. Correlations that make electrons heavier are left out.", "These are the figures of the magnetic order that is given, and can change much with that order.", "The remaining notes are on the crystal's structure and ground state.", "r²SCAN can give a metal moments that are too large, or that the real one lacks, and can choose the wrong order."], "caution": "The crystal's structure or ground state is in some doubt; see the notes after the results.", "structure": {"cell": {"a": 2.91, "c": 12.57}, "sites": [["V", "1a", 0, 0, 0], ["Mn", "1a", 0, 0, 0.3311], ["Mn", "1b", "1/3", "2/3", 0.4995], ["Mn", "1b", "1/3", "2/3", 0.827], ["Ga", "1a", 0, 0, 0.6636], ["Ga", "1b", "1/3", "2/3", 0.1658], ["C", "1c", "2/3", "1/3", 0.4154], ["C", "1c", "2/3", "1/3", 0.9133]], "relaxed_in": "r²SCAN", "starting_structure": "a calculated one from the Open Quantum Materials Database"}, "values": {"plasma_frequency_eV": 2.06, "rms_fermi_velocity_1e5_m_per_s": 2.8, "resistivity_times_mean_free_path_1e-16_ohm_m2": 37.2, "lowest_plasma_frequency_eV": 0.91, "highest_plasma_frequency_eV": 2.44, "resistivity_times_mean_free_path_along_best_axis_1e-16_ohm_m2": 26.9, "resistivity_times_mean_free_path_along_worst_axis_1e-16_ohm_m2": 160}, "ground_state": {"method": "r²SCAN", "program": "dft", "energy_above_hull_meV_per_atom": 26, "magnetic_order": "antiferromagnetic", "kind_of_order_is_decided_in_this_method": false}, "notes_on_the_results": {"notes": ["The plasma frequency is 2.44 eV in the ab plane and 0.91 along c, with a root mean square of 2.06. On their own k-mesh, these sums have 0.24 states per eV and atom at the Fermi level.", "The resistivity times λ is 26.9 × 10⁻¹⁶ Ω m² in the ab plane and 160 along c, with a harmonic mean of 37.2.", "The remaining notes are on the crystal's structure and ground state.", "The magnetic order is undecided, since the lowest states are too close to rank with confidence."]}, "run_times": {"this_property": ["r²SCAN single point with band energies, 8 runs (16 atoms, 578 k-points, spin-polarised): from 32 s (bands at 60 k-points) to 99 s (bands at 422 k-points) on 16 vCPUs (AMD EPYC), summing to 9.6 min.", "BoltzTraP2, band interpolation and Boltzmann transport, 4 runs (16 atoms, 16 bands): from 5 s (122 irreducible k-points) to 10 s (843 irreducible k-points) on 4 vCPUs (AMD EPYC), summing to 26 s.", "Together these used 2.6 vCPU-hours."]}}